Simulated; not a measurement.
{"formula": "KGe3TaO9", "space_group": "P-6c2", "property": "band gap under pressure", "method": {"name": "r²SCAN, from cells of slightly less and more volume with the shape and atoms relaxed, at 0 K", "program": "dft", "known_error": "In our tests of r²SCAN on nine mostly stiff crystals without moments, the gap's dE/d ln V was on average 1.0 eV from the measured one and its dE/dP 7 meV per GPa, though a soft crystal's error per GPa can be many times that."}, "notes": ["The slopes leave out spin–orbit coupling, which can change them.", "The remaining notes are on the crystal's structure and ground state.", "In a wide-gap oxide of Ti, V, Nb, Ta, Mo or W, the gap in r²SCAN is typically 0 to 15% below the measured edge of absorption, by our tests."], "structure": {"cell": {"a": 6.99, "c": 10.215}, "sites": [["K", "2a", 0, 0, 0], ["Ge", "6k", 0.4485, 0.0429, 0.25], ["Ta", "2c", "1/3", "2/3", 0], ["O", "6k", 0.4013, 0.2676, 0.25], ["O", "12l", 0.1066, 0.429, 0.1099]], "relaxed_in": "r²SCAN", "starting_structure": "a measured one from the Crystallography Open Database"}, "values": {"gap_slope_with_pressure_meV_per_GPa": 56.2, "gap_slope_with_log_volume_eV": -3.69, "least_direct_gap_slope_with_log_volume_eV": -4.12, "hydrostatic_bulk_modulus_GPa": 65.6}, "ground_state": {"method": "r²SCAN", "program": "dft", "energy_above_hull_meV_per_atom": 12, "band_gap_eV": 4.39, "band_gap_with_spin_orbit_eV": 4.38, "magnetic_order": "none"}, "notes_on_the_results": {"notes": ["With 2% less and more volume (steps of 0.02 in ln V), and the shape and atoms relaxed, the pressure changes by +1.38 and −1.25 GPa, which is a bulk modulus of 65.6 GPa. Each 1% of volume changes a by 0.46% and c by 0.09%.", "The r²SCAN gap changes by +72 meV when squeezed and by −76 meV when stretched, so dE/d ln V is −3.69 eV and dE/dP is 56.2 meV per GPa.", "The least direct gap changes by +80 meV when squeezed and by −85 meV when stretched, so its dE/d ln V is −4.12 eV and its dE/dP is 62.7 meV per GPa."]}, "run_times": {"this_property": ["r²SCAN relaxation in a fixed cell, 5 runs (28 atoms, 108 k-points): from 16 s (1 step) to 33 s (5 steps) on 16 vCPUs (AMD EPYC), summing to 2.0 min.", "r²SCAN single point with band energies, 3 runs (28 atoms, 48 k-points): from 12 s to 17 s (both of those: bands at 35 k-points) on 16 vCPUs (AMD EPYC), summing to 41 s.", "Together these used 43 vCPU-minutes."]}}